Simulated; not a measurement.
{"formula": "Cs4Rb2BiAs", "space_group": "P-6m2", "property": "electric field gradients and quadrupole couplings", "method": {"name": "r²SCAN+rVV10", "program": "dft", "known_error": "In our tests on 74 crystals, 83 quadrupole couplings of various elements lay typically 10% from the measured ones, and within 25% four times in five, though small ones can be far off."}, "notes": ["The gradients are for atoms at rest. Vzz is the tensor's principal value of largest size. A coupling is the size of eQVzz/h, for the isotope's tabulated quadrupole moment Q (Stone, IAEA, INDC(NDS)-0833, 2021, and for Bi arXiv:2503.19488). A site's number counts its element's sites in the structure's order. The gradients are calculated with harder PAW data than usual, which can change the gradients at elements other than Bi by about a tenth.", "Spin–orbit coupling is left out, which can move the gradients at and beside Bi. In our tests it moved some heavy elements' by next to nothing, and Bi's in Bi₂Se₃ by over half.", "The remaining notes are on the crystal's structure and ground state.", "Without spin–orbit coupling, the gap in r²SCAN+rVV10 of a compound of Pb, Bi or Po can be far wider than the real one, as it is in PbTe and Bi₂Te₃.", "With spin–orbit coupling a gap in r²SCAN+rVV10 is usually too narrow, so it needn't be nearer the real one than the gap without."], "values": {"sites": {"Cs1": {"Vzz_1e21_V_per_m2": -4.38, "asymmetry": 0.0, "isotope": "133Cs", "quadrupole_coupling_size_MHz": 0.363, "highest_NQR_line_MHz": 0.078}, "Cs2": {"Vzz_1e21_V_per_m2": -6.37, "asymmetry": 0.0, "isotope": "133Cs", "quadrupole_coupling_size_MHz": 0.529, "highest_NQR_line_MHz": 0.113}, "Rb1": {"Vzz_1e21_V_per_m2": 9.2, "asymmetry": 0.0, "isotope": "87Rb", "quadrupole_coupling_size_MHz": 29.7, "highest_NQR_line_MHz": 14.8}, "Rb2": {"Vzz_1e21_V_per_m2": 8.55, "asymmetry": 0.0, "isotope": "87Rb", "quadrupole_coupling_size_MHz": 27.6, "highest_NQR_line_MHz": 13.8}, "Bi": {"Vzz_1e21_V_per_m2": 6.89, "asymmetry": 0.0, "Vzz_axis": "along c (towards a neighbouring Cs)", "isotope": "209Bi", "quadrupole_coupling_size_MHz": 70.3, "highest_NQR_line_MHz": 11.7}, "As": {"Vzz_1e21_V_per_m2": -1.36, "asymmetry": 0.0, "isotope": "75As", "quadrupole_coupling_size_MHz": 10.2, "highest_NQR_line_MHz": 5.11}}}, "structure": {"cell": {"a": 6.274, "c": 11.605}, "sites": [["Cs", "2g", 0, 0, 0.3391], ["Cs", "2h", "1/3", "2/3", 0.1742], ["Rb", "1e", "2/3", "1/3", 0], ["Rb", "1f", "2/3", "1/3", 0.5], ["Bi", "1a", 0, 0, 0], ["As", "1d", "1/3", "2/3", 0.5]], "relaxed_in": "r²SCAN+rVV10", "starting_structure": "a calculated one from the Open Quantum Materials Database"}, "ground_state": {"method": "r²SCAN+rVV10", "program": "dft", "energy_above_hull_meV_per_atom": 20, "magnetic_order": "none"}, "notes_on_the_results": {"notes": ["By Löwdin's projections, Bi's p orbital along the axis of Vzz holds 1.35 electrons, and the two across it 1.40 each on average. These counts move charge from anions to cations, so they compare only between sites with like neighbours, and to about 0.03 electron. In our tests an imbalance of under 0.2 electron followed the gradient poorly.", "The remaining notes are on the crystal's structure and ground state.", "Spin–orbit coupling takes the ground state's density of states at the Fermi level from 0.00 to 0.15 per eV per atom."]}, "run_times": {"this_property": ["r²SCAN+rVV10 single point with electric field gradients (8 atoms, 144 k-points, 800 eV cutoff): 47 s on 4 vCPUs (AMD EPYC).", "r²SCAN+rVV10 single point (8 atoms, 144 k-points): 25 s on 4 vCPUs (Intel Xeon).", "Together these used 4.8 vCPU-minutes."]}}